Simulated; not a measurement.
{"formula": "Pr3Co4Sn13", "space_group": "Pm-3n", "property": "Mössbauer parameters", "of": {"nucleus": "119Sn"}, "method": {"name": "r²SCAN", "program": "our DFT code", "known_error": "In our tests its isomer shifts missed 27 measured ones by 0.12 mm/s on average, and its splittings were typically a quarter off, and too large for tin(II)."}, "notes": ["The parameters are for atoms at rest. Velocities are for the γ ray of 23.87 keV. The splitting has the sign of eQVzz, for the excited level's tabulated quadrupole moment Q of −132 mb (Stone, IAEA, INDC(NDS)-0833, 2021). A site's number counts its element's sites in the structure's order.", "The isomer shift is against CaSnO₃ or SnO₂, from the density at the nucleus by a straight line that is fitted to the measured shifts of 27 sites. How well it ranks similar crystals hasn't been tested. Any hyperfine field from the 4f moments of Pr is left out.", "Spin–orbit coupling is left out, which can move the gradients at and beside Sn. In our tests it moved some heavy elements' by next to nothing, and Bi's in Bi₂Se₃ by over half.", "The remaining notes are on the crystal's structure and ground state.", "Pr is calculated as trivalent, with its 4f electrons held in the core, so their moment and levels are left out. Its PAW file is pslibrary's, regenerated with an added f projector that was set by agreement with VASP.", "r²SCAN puts the magnetic metals Cr, Fe and Co too low in energy beside many of their compounds, so one that has been made can seem unstable, most of all where that element is among its competing phases. r²SCAN puts grey tin, the reference for Sn, about 0.1 eV per atom too far below white tin, the metal (against the real difference in Mehl et al., arXiv:2010.07168). So a metal's formation energy can be about 0.1 eV too high for each Sn atom, as our fit to measured intermetallics also finds, with a wide scatter. That changes its energy above the hull only where elemental Sn is a competing phase.", "The ground state's values with spin–orbit coupling are our DFT code's without it, plus the changes that VASP finds in r²SCAN, since our DFT code can't add it with our PAW files that hold 4f electrons in the core."], "values": {"sites": {"Sn1": {"isomer_shift_mm_per_s": 2.58, "quadrupole_splitting_mm_per_s": 0}, "Sn2": {"isomer_shift_mm_per_s": 2.14, "quadrupole_splitting_mm_per_s": -1.82, "Vzz_1e21_V_per_m2": 20.9, "asymmetry": 0.56, "Vzz_axis": "at 89° to its shortest bond (to Co)"}}, "mean_isomer_shift_mm_per_s": 2.17}, "structure": {"cell": {"a": 9.602}, "sites": [["Pr", "6c", 0.25, 0, 0.5], ["Co", "8e", 0.25, 0.25, 0.25], ["Sn", "2a", 0, 0, 0], ["Sn", "24k", 0, 0.1579, 0.3015]], "relaxed_in": "r²SCAN", "starting_structure": "a calculated one from the Materials Project"}, "ground_state": {"method": "r²SCAN", "program": "our DFT code", "energy_above_hull_meV_per_atom": 35, "magnetic_order_without_4f_moments": "none"}, "notes_on_the_results": {"notes": ["By Löwdin's projections, Sn1's valence shell holds 1.59 s and 2.46 p electrons; Sn2's valence shell holds 1.47 s and 2.65 p electrons, of which the p orbital along the axis of Vzz holds 0.74 electrons, and the two across it 0.96 each on average. These counts move charge from anions to cations, so they compare only between sites with like neighbours, and to about 0.03 electron. In our tests such counts followed large changes of a gradient, but not always those of about 10%. In a few test crystals an s electron was worth about +3.6 mm/s of shift, and a p electron −0.4."]}, "run_times": {"this_property": ["Our DFT code, r²SCAN single point with electric field gradients, 2 runs (40 atoms): 24 s (54 k-points) and 45 s (128 k-points) on 16 vCPUs (Intel Xeon).", "Our DFT code, r²SCAN single point (40 atoms, 5×5×5 k-mesh): 42 s on 16 vCPUs (Intel Xeon).", "Together these used 30 vCPU-minutes."]}}